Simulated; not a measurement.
{"formula": "Y3Pd2", "space_group": "P4/mbm", "property": "electric field gradients and quadrupole couplings", "method": {"name": "r²SCAN", "program": "our DFT code", "known_error": "In our tests on 74 crystals, 83 quadrupole couplings of various elements lay typically 10% from the measured ones, and within 25% four times in five, though small ones can be far off."}, "notes": ["The gradients are for atoms at rest. Vzz is the tensor's principal value of largest size. A coupling is the size of eQVzz/h, for the isotope's tabulated quadrupole moment Q (Stone, IAEA, INDC(NDS)-0833, 2021). A site's number counts its element's sites in the structure's order.", "The gradient at Pd is what is left of large parts that cancel. In our repeats of gradients over 0.3 × 10²¹ V/m² that passed our other checks, our DFT code's and VASP's sizes differed by over a quarter at 3 of 36 sites of Pd and 12 of 55 of Pt."], "caution": "Some of these results are doubtful; see the notes after them.", "values": {"sites": {"Y1": {"Vzz_1e21_V_per_m2": 2.79, "asymmetry": 0.0}, "Y2": {"Vzz_1e21_V_per_m2": 5.58, "asymmetry": 0.69}, "Pd": {"Vzz_1e21_V_per_m2": -5.41, "asymmetry": 0.18, "Vzz_axis": "at right angles to c (towards a neighbouring Pd)", "isotope": "105Pd", "quadrupole_coupling_size_MHz": 86.4, "highest_NQR_line_MHz": 25.7}}}, "structure": {"cell": {"a": 7.746, "c": 4.017}, "sites": [["Y", "2a", 0, 0, 0], ["Y", "4h", 0.1631, 0.6631, 0.5], ["Pd", "4g", 0.3669, 0.8669, 0]], "relaxed_in": "r²SCAN", "starting_structure": "a calculated one from the Open Quantum Materials Database"}, "ground_state": {"method": "r²SCAN", "program": "our DFT code", "energy_above_hull_meV_per_atom": 23, "magnetic_order": "none"}, "notes_on_the_results": {"notes": ["By Löwdin's projections, Pd's d orbitals hold 9.33 electrons, and dxy + dx²−y² − (dxz + dyz)/2 − dz² is −0.01, with z along the axis of Vzz. These counts move charge from anions to cations, so they compare only between sites with like neighbours, and to about 0.03 electron. A positive imbalance makes Vzz more positive, but uneven p orbitals, which aren't counted, often outweigh it.", "At Y1 and Y2, a coarser mesh of k-points may change the gradient by up to a quarter, or by 0.04 × 10²¹ V/m² where it is small.", "The remaining notes are on the crystal's structure and ground state.", "Another structure of this formula, one from the Materials Project in space group R-3, lies 10 meV per atom below the crystal."]}, "run_times": {"this_property": ["Our DFT code, r²SCAN single point with electric field gradients, 2 runs (10 atoms): 9 s (784 k-points) and 14 s (1,620 k-points) on 16 vCPUs (AMD EPYC).", "Our DFT code, r²SCAN single point (10 atoms, 384 k-points): 28 s on 4 vCPUs (AMD EPYC).", "Together these used 8.0 vCPU-minutes."]}}